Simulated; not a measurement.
{"formula": "Sb2Se3", "space_group": "Pnma", "property": "point defect", "of": {"defect": "interstitial Sb"}, "method": {"name": "DD-RSH-CAM supercell at one k-point, with the atoms relaxed from where r²SCAN+rVV10 left them after a search in PBEsol, and corrected for its size, with r²SCAN+rVV10's changes of energy in a larger supercell of 120 atoms", "program": "VASP 6.6.1, with our DFT code for the band gap and the permittivities, and pydefect 0.10.1 for the correction", "known_error": "This sort of defect wasn't checked systematically, but donors' levels deeper than 0.1 eV were 0.4 eV from measured ones on average, and anion vacancies' 0.2 eV; those tests had no larger supercell and no relaxation in the hybrid."}, "notes": ["Charges from +3 to −1 were calculated, in a supercell of 60 atoms whose images lie 11.6 Å apart. There, at one mean-value k-point, away from Γ, VASP relaxed 45 defect structures with PBEsol, and then, with r²SCAN+rVV10, the best at each charge that the defect held. A relaxation stops, often at its first step in the second functional, once it is predicted to gain under 4 meV more in the first or 8 meV in the second, and that gain is counted. One that runs out of steps may have up to 50 meV left. The size correction (after Kumagai and Oba) uses a static permittivity of 13 to 111 by axis.", "The search stops at a charge of +3, though the defect has more electrons to lose. So a level may be missing where the Fermi level is low.", "Each charge's spin was chosen in PBEsol, at a k-point that splits degenerate levels, so a higher one may be the true one. Only its likeliest places were calculated, so a lower one may have been missed. Only the nearest neighbours are listed, so longer bonds may be left out.", "The remaining notes are on the crystal's structure and ground state.", "Without spin–orbit coupling, a narrow gap in r²SCAN+rVV10 of a compound of Sb, Te, Hg or Tl can be too wide as well as too narrow."], "caution": "Some of these results are doubtful; see the notes after them.", "values": {"host_band_gap_eV": 1.38, "stable_charges": null, "transition_levels": [{"charges": "+3/+1", "above_valence_band_eV": 0.59, "below_conduction_band_eV": 0.79}, {"charges": "+1/-1", "above_valence_band_eV": 1.08, "below_conduction_band_eV": 0.3}]}, "structure": {"cell": {"a": 12.011, "b": 3.989, "c": 11.603}, "sites": [["Sb", "4c", 0.0302, 0.25, 0.1709], ["Sb", "4c", 0.3552, 0.25, 0.9615], ["Se", "4c", 0.0531, 0.25, 0.6287], ["Se", "4c", 0.2104, 0.25, 0.306], ["Se", "4c", 0.3721, 0.25, 0.5542]], "relaxed_in": "r²SCAN+rVV10", "starting_structure": "a measured one from the Crystallography Open Database"}, "ground_state": {"method": "r²SCAN+rVV10", "program": "our DFT code", "energy_above_hull_meV_per_atom": 0, "magnetic_order": "none"}, "notes_on_the_results": {"notes": ["VASP then relaxed the perfect cell and five of the defect's structures in DD-RSH-CAM, on the same lattice but without dispersion forces. The perfect cell's atoms moved by up to 0.07 Å, which gained 0.55 eV, and the defect's structures were given the same moves beforehand. The valence-band top is the perfect cell's highest level, moved by r²SCAN's step from its k-point to the true top. The gap of 1.38 eV is DD-RSH-CAM's by our DFT code on r²SCAN's structure, plus the 0.04 eV by which relaxing widened it at the cell's k-point. These values leave out spin–orbit coupling, which narrows the ground state's gap by 0.08 eV. DD-RSH-CAM's share of exact exchange falls from 100% at short range to 7% at long range, which is the inverse of the crystal's electronic permittivity, and is half way between at 0.4 Å.", "The study in r²SCAN has these doubts. A separate search, for the crystal's doping limits, found this defect lower in the first supercell, with a formation energy at the valence-band top of −1.06 eV at a charge of +5. So which charges are stable isn't settled, nor is any level or energy that this undercuts. The hybrid started only from its structures, so a level beside a charge of +5 isn't settled here either.", "With r²SCAN+rVV10, VASP also relaxed the states that are stable or nearly so in a larger supercell, of 120 atoms whose images lie 16.7 Å apart, and corrected them likewise. That changed their energies by +0.22 eV at +3, +0.02 eV at +2, −0.12 eV at +1, +0.05 eV at 0 and +0.10 eV at −1. DD-RSH-CAM wasn't run in that cell, and its energies at those charges are given the same changes. A still larger cell might move a level by up to as much again, either way.", "As the Fermi level rises through the gap, the defect's charge seems to go from +3 to +1, then −1. (+3/+1) lies 0.59 eV above the valence-band top and 0.79 eV below the conduction-band bottom. It takes more than one electron at once (negative U), and there the charge +2 lies 0.17 eV higher. (+1/−1) lies 1.08 eV above the valence-band top and 0.30 eV below the conduction-band bottom. It takes more than one electron at once (negative U), and there the charge 0 lies 0.30 eV higher by a hydrogen-like estimate.", "Counting from the valence-band top, the study from r²SCAN+rVV10's energies, in HSE06's gap of 1.4 eV, has (+3/+1) at 0.58 eV; (+1/−1) at 0.97 eV. That puts (+3/+1) 0.83 eV and (+1/−1) 0.44 eV below HSE06's conduction-band bottom.", "At a charge of +3, it has 5 Se at 2.75 to 2.93 Å and 1 Sb at 2.85 Å, and one Sb atom has moved 0.9 Å away from it. At a charge of +1, it has 3 Se at 2.54 to 2.89 Å and 1 Sb at 2.81 Å, and one Sb atom has moved 1.4 Å away from it. At a charge of −1, it has 2 Se at 2.55 to 2.59 Å and 1 Sb at 2.79 Å, and one Sb atom has moved 1.4 Å away from it.", "The defect's own relaxation in DD-RSH-CAM gained 0.07 eV at +3, 0.12 eV at +2, 0.10 eV at +1, 0.09 eV at 0 and 0.16 eV at −1.", "The following capture's numbers are only for information, and aren't settled, since one of its two states isn't counted as stable. At a charge of +2 the defect can capture a hole from the valence-band top, which frees 0.76 eV. The atoms then rearrange, by 62.0 amu^½ Å in mass-weighted distance, and give 0.33 eV to phonons, so the emission peaks at 0.43 eV. Of that relaxation, 0.10 eV is the correction for the cell's size, mostly for the ions' polarisation beyond it. The motion and its forces are only those within the cell. An atom moves by 1.5 Å or more, so that distance is too long if a like site lies nearer. By the forces that set off that motion, the phonons' mean energy is 14 meV, and so the Huang–Rhys factor is 24. That makes the band 0.16 eV wide at half its height in the cold, and 0.31 eV at 300 K. The two states' parabolas cross 0.14 eV up, which is the classical barrier to capture without light. Any error in DD-RSH-CAM's gap passes into these energies. This capture is at the level (+3/+2), 0.76 eV above the valence-band top and 0.62 eV below the conduction-band bottom. That isn't among the levels above, since the state at a charge of +2 misses being stable by 0.17 eV where it comes nearest. In that state, with one unpaired electron and 45% of the atoms' spin on one Sb and one Se, it has 2 Se at 2.54 to 2.63 Å and 1 Sb at 2.89 Å."]}, "run_times": {"this_property": ["Our DFT code, r²SCAN DFPT permittivity and Born charges with their ground state (20 atoms, 40 k-points, 240-point k-mesh for the density and further k-points of its own for the field's response): 6.2 min on 16 vCPUs (AMD EPYC).", "Our DFT code, RPA@r²SCAN dielectric matrix at one q-point with its ground state (20 atoms, 2 k-points, 2,319 empty bands, 100 eV screening cutoff): 1.7 min on 16 vCPUs (AMD EPYC).", "Our DFT code, DD-RSH-CAM single point (20 atoms, 32 k-points): 3.4 min on 32 vCPUs (AMD EPYC).", "Our DFT code, DD-RSH-CAM's screened stand-in single point with band energies (20 atoms, 32 k-points, bands at 4 k-points): 4.3 min on 32 vCPUs (AMD EPYC).", "Our DFT code, r²SCAN single point (20 atoms, 20 k-points): 16 s on 4 vCPUs (AMD EPYC).", "Our DFT code, r²SCAN single point (20 atoms, 84 k-points): 13 s on 16 vCPUs (AMD EPYC).", "Our DFT code, r²SCAN single point with band energies, 3 runs (20 atoms, 20 k-points): from 10 s (bands at 41 k-points) to 18 s (bands at 59 k-points) on 16 vCPUs (AMD EPYC), summing to 44 s.", "Our DFT code, r²SCAN single point with band energies (20 atoms, 32 k-points, bands at 4 k-points): 24 s on 4 vCPUs (AMD EPYC).", "Our DFT code, HSE06 single point with band energies (20 atoms, 32 k-points, bands at 4 k-points): 4.3 min on 32 vCPUs (AMD EPYC).", "Our DFT code, r²SCAN DFPT Γ-point phonons, permittivity and Born charges with their ground state (20 atoms, 40 k-points, 240-point k-mesh for the density and further k-points of its own for the field's response): 8.1 min on 16 vCPUs (AMD EPYC).", "Our DFT code, r²SCAN DFPT Γ-point phonons with their ground state (20 atoms, 162 k-points): 3.9 min on 16 vCPUs (AMD EPYC).", "pydefect, finite-size charge corrections, 56 runs: 2 to 4 s each on 4 vCPUs, summing to 2.6 min.", "Its runs, timed or not, include those on the perfect crystal, and the semilocal search for the defect's structures."]}}